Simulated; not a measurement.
{"formula": "PbPaVO5", "space_group": "C2/c", "property": "magnetic ground state among collinear orders", "method": {"name": "r²SCAN", "program": "dft", "known_error": "On insulators without a U in our tests, it told rightly whether a magnet has a net moment or is an antiferromagnet in 124 of 135, missed measured ordered moments by 0.4 μB on average, and gave an order to 9 of 22 that really have none. Its competing phases and elements may have used any of our builds. Put on one zero, their energies agreed within 0.13 meV per atom in nine of ten, but about one magnetic run in fifty ended in another state."}, "notes": ["The moments are spins alone, and a site's is that within a sphere whose radius is about 0.4 of its atom's shortest bond.", "The values with spin–orbit coupling rest on a further run, with no atom moved and the spins started along c. All the others leave it out.", "Few compounds of Pa have been made, so a missing competing phase is likelier than usual.", "With spin–orbit coupling a gap in r²SCAN is usually too narrow, so it needn't be nearer the real one than the gap without."], "caution": "Some of these results are doubtful; see the notes after them.", "structure": {"cell": {"a": 7.187, "b": 9.833, "c": 8.019, "beta": 113.94}, "sites": [["Pb", "4e", 0, 0.3292, 0.25], ["Pa", "4a", 0, 0, 0], ["V", "4e", 0, 0.6833, 0.25], ["O", "4e", 0, 0.0843, 0.25], ["O", "8f", 0.1063, 0.2044, 0.6189], ["O", "8f", 0.1875, 0.4381, 0.9129]], "relaxed_in": "r²SCAN", "starting_structure": "a calculated one from the Alexandria database"}, "values": {"magnetic_order": "ferromagnetic", "kind_of_order_is_decided_in_this_method": false, "net_moment_μB_per_formula_unit": 2.0, "magnetisation_T": 0.18, "site_moments_μB": {"Pa": 0.1, "V": 1.36}, "with_spin_orbit": {"sizes_of_spin_moments_μB": {"V": 1.36}, "net_spin_moment_μB_per_formula_unit": 1.97}, "without_it_on_the_same_k_points": {"sizes_of_spin_moments_μB": {"V": 1.36}, "net_spin_moment_μB_per_formula_unit": 2.0}, "list_of_orders": [{"order": "parallel spins", "energy_meV_per_magnetic_atom": 0}, {"order": "spins opposed in all of the V–V pairs at 4.36 Å, none at 5.39 Å and all at 6.09 Å", "energy_meV_per_magnetic_atom": 0.2}, {"order": "spins opposed in half of the V–V pairs at 4.36 Å, all at 5.39 Å and half at 6.09 Å", "energy_meV_per_magnetic_atom": 0.5}, {"order": "spins opposed in none of the V–V pairs at 4.36 Å, half at 5.39 Å and half at 6.09 Å", "energy_meV_per_magnetic_atom": 1.0}]}, "ground_state": {"method": "r²SCAN", "program": "dft", "energy_above_hull_meV_per_atom": 144}, "notes_on_the_results": {"notes": ["By their coarse meshes of k-points, the list's energies can be several meV off.", "The magnetic order is undecided, since the lowest states are too close to rank with confidence. One of them has opposed spins and no net moment, and the values are for another.", "This is the lowest state found from 11 collinear starts. The list's distances and energies, per V, are from rougher runs with fewer k-points, on the structure relaxed from parallel spins. With the full k-points, and relaxed only where that promised a gain, the best other state lies 0.2 meV per V higher. The gap depends on the order: in r²SCAN and on the same k-points, another state, with opposed spins and no net moment, has a gap that is 0.19 eV wider. The list leaves out further states, from +1.2 up.", "Without a U, the gap in r²SCAN of a compound with moments on an open d shell can be several times too narrow."]}}